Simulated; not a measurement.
{"formula": "ZrS3", "space_group": "Cmcm", "property": "point defect", "of": {"defect": "P on S's site", "site": ["S", "8g", 0.2015, 0.9118, 0.25]}, "method": {"name": "r²SCAN+rVV10 supercell at one k-point, searched from several starting structures in PBEsol, corrected for its size, and set against HSE06's band edges", "program": "VASP 6.6.1, with our DFT code for the band edges and the permittivity, and pydefect 0.10.1 for the correction", "known_error": "Twenty-four acceptors' levels were 0.26 eV from measured ones on average, and mostly too deep; formation energies were 0.5 eV off for Schottky and Frenkel pairs, nearly all in halides, and a like calculation of neutral oxygen vacancies was 0.8 eV off."}, "notes": ["Charges from +3 to −1 were calculated, in a supercell of 48 atoms whose images lie 10.1 Å apart. There, at one mean-value k-point, away from Γ, VASP relaxed 19 defect structures with PBEsol, and then, with r²SCAN+rVV10, the best at each charge that the defect held. A relaxation stops, often at its first step in the second functional, once it is predicted to gain under 4 meV more in the first or 8 meV in the second, and that gain is counted. One that runs out of steps may have up to 50 meV left. The size correction (after Kumagai and Oba) uses a static permittivity of 5.6 to 15.1 by axis. Of two sites it is on the one that is lowest at a charge of −1, by 0.76 eV in PBEsol. Its other charges were started only there, and on another site its levels may differ.", "The remaining notes are on the crystal's structure and ground state.", "The gap in r²SCAN+rVV10 is typically 20 to 30% too narrow, by our tests."], "caution": "Some of these results are doubtful; see the notes after them.", "values": {"host_band_gap_eV": 1.82, "stable_charges": [3, 2, 1, 0, -1], "transition_levels": [{"charges": "+3/+2", "above_valence_band_eV": 0.21, "below_conduction_band_eV": 1.61}, {"charges": "+2/+1", "above_valence_band_eV": 0.28, "below_conduction_band_eV": 1.55}, {"charges": "+1/0", "above_valence_band_eV": 0.72, "below_conduction_band_eV": 1.1}, {"charges": "0/-1", "above_valence_band_eV": 1.18, "below_conduction_band_eV": 0.64}], "formation_energy_with_fermi_level_at_valence_band_top_eV": {"+3": 0.29, "+2": 0.5, "+1": 0.78, "0": 1.5, "-1": 2.69}, "formation_energy_with_fermi_level_in_mid_gap_eV": 1.5, "growth_for_these_energies": {"favours_the_defect": "most", "chemical_potentials_from_elements_at_0_K_eV": {"P": -0.21, "S": -0.34}, "in_equilibrium_with": ["solid ZrS₂ from the Materials Project", "solid ZrP₂S₆ from the Materials Project"]}, "unpaired_electrons": {"+3": 0, "+2": 1, "+1": 0, "0": 1, "-1": 0}, "capture_of_a_carrier": {"charge_before": -1, "captures": "hole", "zero_phonon_line_eV": 1.18, "relaxation_energy_eV": 0.23, "mean_phonon_energy_meV": 33, "huang_rhys_factor": 7.0, "classical_barrier_to_nonradiative_capture_eV": 0.99, "emission_peak_if_radiative_eV": 0.95, "emission_width_at_300_K_eV": 0.27}}, "structure": {"cell": {"a": 5.144, "b": 18.237, "c": 3.637}, "sites": [["Zr", "4c", 0, 0.1742, 0.25], ["S", "4c", 0, 0.7233, 0.25], ["S", "8g", 0.2015, 0.9118, 0.25]], "relaxed_in": "r²SCAN+rVV10", "starting_structure": "a calculated one from the Alexandria database"}, "ground_state": {"method": "r²SCAN+rVV10", "program": "our DFT code", "energy_above_hull_meV_per_atom": 7, "magnetic_order": "none"}, "notes_on_the_results": {"notes": ["Aligned by the mean electrostatic potential, HSE06's valence-band top lies 0.37 eV below r²SCAN+rVV10's, and its conduction-band bottom 0.19 eV above r²SCAN+rVV10's, whose gap is 1.27 eV with the supercell's settings. Unless it is said below, a deep level stays put while those edges move, so its depth changes by that edge's shift.", "At a charge of −1, it has 1 S at 2.14 Å and 2 Zr at 2.59 Å, where S had 1 S at 2.07 Å and 2 Zr at 2.62 Å. At a charge of 0, with one unpaired electron and 41% of the atoms' spin on one P, it has 1 S at 2.08 Å, where S had 1 S at 2.07 Å. At a charge of +1, it has 2 S at 2.09 to 2.18 Å, where S had 1 S at 2.07 Å, and lies 0.8 Å off the site, and one S atom has moved 0.8 Å towards the defect's site. At a charge of +2, with one unpaired electron and 42% of the atoms' spin on one P, it has 2 S at 2.04 to 2.18 Å, where S had 1 S at 2.07 Å, and lies 0.8 Å off the site. At a charge of +3, it has 3 S at 2.06 to 2.25 Å, where S had 1 S at 2.07 Å, and lies 1.6 Å off the site, and one S atom has moved 0.9 Å towards the defect's site.", "At a charge of −1 the defect can capture a hole from the valence-band top, which frees 1.18 eV. The atoms then move, by 1.5 amu^½ Å in mass-weighted distance, and give 0.23 eV to phonons, so the emission peaks at 0.95 eV. Of that relaxation, 0.08 eV is the correction for the cell's size, mostly for the ions' polarisation beyond it. The motion and its forces are only those within the cell. By the forces that set off that motion, the phonons' mean energy is 33 meV, and so the Huang–Rhys factor is 7.0. That makes the band 0.20 eV wide at half its height in the cold, and 0.27 eV at 300 K. The two states' parabolas cross 0.99 eV up, which is the classical barrier to capture without light. Any error in HSE06's gap passes into these energies. Stiff modes rule the phonons' mean energy, so the Huang–Rhys factor is a lower bound. In our tests in GaN, this method's emission peaks were 0.15 to 0.9 eV too low.", "That near the valence-band top, and at so high a charge, (+3/+2) and (+2/+1) may not lie in the gap at all, given the error of the correction for the cell's size.", "The level (+3/+2) lies inside r²SCAN's own valence band, and would leave the gap if it moved with that edge to HSE06's. The level (+2/+1) lies inside r²SCAN's own valence band, and would leave the gap if it moved with that edge to HSE06's. The charge +2 is stable by only 0.03 eV, which is within this method's error, so it may not be stable at all. Only the nearest neighbours are listed, so longer bonds may be left out.", "The remaining notes are on the crystal's structure and ground state.", "The crystal lies 7 meV per atom above another structure of this formula, one from the Materials Project in space group P2_1/m."]}, "run_times": {"this_property": ["Our DFT code, r²SCAN single point, 2 runs (8 atoms): 4 s (60 k-points) and 17 s (200 k-points) on 4 vCPUs.", "Our DFT code, r²SCAN single point with band energies, 2 runs (8 atoms, 60 k-points): 6 s (bands at 4 k-points) and 22 s (bands at 83 k-points) on 4 vCPUs.", "Our DFT code, HSE06 single point with band energies (8 atoms, 96 k-points, bands at 1 k-point): 38 s on 16 vCPUs (AMD EPYC).", "Our DFT code, r²SCAN single point with band energies (8 atoms, 140 k-points, bands at 4 k-points): 6 s on 4 vCPUs (AMD EPYC).", "Our DFT code, r²SCAN DFPT Γ-point phonons, permittivity and Born charges with their ground state (8 atoms, 120 k-points, further k-points of its own for the field's response): 26 s on 16 vCPUs (AMD EPYC).", "pydefect, finite-size charge corrections, 22 runs: 2 to 4 s each on 4 vCPUs (Intel Xeon), summing to 55 s.", "Its runs, timed or not, include those on the perfect crystal, and any on an element, but not those behind its hull of competing phases."]}}